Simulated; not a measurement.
{"material": "amorphous In₇₂Mg₂₈ oxide", "family": "amorphous oxide semiconductors", "design": {"base": "In", "second": "Mg", "second_percent": 28, "third": null, "third_percent": 0, "fourth": null, "fourth_percent": 0}, "nominal_atomic_percent": {"In": 30.51, "Mg": 11.86, "O": 57.63}, "method": "One cell of this glass, which learned potentials quenched from the melt and DFT then relaxed. One cell's values scatter about the glass's. Springs kept the hot anions from pairing. So fast a quench leaves more disorder than a real glass has, and the composition may really crystallise or unmix. VASP then calculated the cells in r²SCAN+rVV10 at one k-point, without spin. A learned potential proposes how the ions follow a strain or a field, and directions in which it slides are pinned. That can leave one cell's modulus a fifth too high. The moduli are Voigt's averages, an upper bound. Neighbours are counted within 1.32 times the cation's usual distance to its three nearest anions, and their means are over the cations. The mean bond length averages each kind of bond's median. The formation energy is from the elements' crystals and molecules, with no correction. The electrons' responses are plain r²SCAN's. The spectrum is of independent electrons on a finer mesh, with the empty bands raised by HSE06's shift. Tauc's line is fitted where α is 30,000 to 200,000 per cm, and no gap is given where it ends well below the cells' lowest transitions. The index is at 633 nm, from ε∞ in a finite field, with that spectrum's dispersion.", "check_against_measurements": {"summary": "Against measurements on dense films and bulk glasses of oxides and oxynitrides, this method's mean error, and its root-mean-square error in a change, were: density 1% low and 5% (45 cases); Young's modulus 18% low and 21% (29 cases); index 1% high and 3% (34 cases); dielectric constant κ 3% low and 37% (76 cases); Tauc gap 13% low and 23% (31 cases, and 1 with no value). Over amorphous materials of all sorts, they were 1% high and 2% for 50 bond lengths, and 1% high and 13% for 53 coordination numbers. No formation energy or thermal conductivity was compared.", "properties": {"density": {"bar": "met", "least_change_taken_as_resolved": "12%"}, "Young's modulus": {"bar": "missed, with an error in a change of 21% (23% among films), against a bar of 11% and 64% for predicting no change", "least_change_taken_as_resolved": "26%"}, "refractive index": {"bar": "missed, with an error in a change of 4.1% among films, against a bar of 3.5% and 19% for predicting no change", "least_change_taken_as_resolved": "7%"}, "dielectric constant κ": {"bar": "missed, with an error in a change of 37% (45% among films), against a bar of 15% and 90% for predicting no change", "least_change_taken_as_resolved": "57%"}, "mean bond length": {"bar": "missed, with an error in a change of 2.7% among films, against a bar of 2% and 22% for predicting no change", "least_change_taken_as_resolved": "4%"}, "mean coordination number": {"bar": "missed, with an error in a change of 13% (15% among films), against a bar of 10% and 69% for predicting no change", "least_change_taken_as_resolved": "17%"}}}, "atoms_in_the_cell": {"In": 30, "Mg": 12, "O": 57}, "density_g_per_cm3": 6.064, "youngs_modulus_gpa": 115.661, "mean_coordination": 5.286, "mean_bond_length_angstrom": 2.117, "formation_energy_ev_per_atom": -2.047, "bulk_modulus_gpa": 116.148, "shear_modulus_gpa": 43.35, "failures": [], "structure_from_the_learned_potential": {"cubic_cell_side_angstrom": 10.878, "positions_angstrom": {"In": [[0.388, 2.336, 8.439], [2.8, 4.058, 1.859], [6.354, 2.533, 8.854], [5.887, 9.825, 9.543], [8.849, 0.281, 9.07], [2.662, 1.189, 3.226], [2.123, 7.124, 2.234], [0.073, 9.883, 2.622], [8.003, 5.031, 5.188], [2.48, 9.81, 0.133], [5.324, 5.593, 2.642], [0.294, 4.822, 10.831], [5.828, 5.928, 7.289], [0.463, 5.854, 7.976], [1.609, 3.285, 5.52], [3.298, 4.568, 8.648], [8.457, 7.871, 7.373], [10.754, 7.01, 5.207], [0.137, 1.841, 1.012], [10.589, 0.251, 5.881], [10.212, 8.191, 10.567], [3.438, 0.665, 7.385], [10.617, 4.446, 3.264], [7.022, 0.45, 6.424], [8.227, 7.099, 2.277], [5.224, 3.145, 5.588], [3.334, 8.219, 7.664], [7.912, 3.621, 0.889], [2.565, 9.307, 4.814], [8.083, 10.833, 1.354]], "Mg": [[7.161, 6.343, 10.473], [0.706, 9.117, 7.886], [5.64, 0.04, 3.832], [8.37, 9.442, 4.55], [8.17, 1.892, 3.768], [5.502, 1.158, 1.036], [8.442, 4.704, 8.265], [5.74, 8.0, 4.867], [5.323, 8.746, 1.619], [2.905, 6.051, 5.357], [3.99, 6.928, 10.566], [3.2, 1.926, 10.494]], "O": [[6.515, 9.726, 5.08], [6.805, 0.765, 10.256], [4.634, 9.819, 7.905], [6.36, 1.637, 4.67], [1.535, 7.205, 6.739], [2.135, 9.984, 6.7], [3.93, 2.22, 1.793], [3.271, 2.013, 5.316], [4.108, 4.81, 6.508], [6.157, 7.556, 2.97], [4.2, 0.097, 10.718], [6.091, 4.606, 4.286], [7.249, 1.978, 1.876], [6.934, 4.156, 6.957], [10.231, 4.371, 9.03], [1.013, 5.466, 1.813], [7.021, 6.958, 5.886], [1.038, 10.833, 4.245], [8.922, 9.064, 2.702], [1.433, 2.962, 3.246], [2.217, 1.393, 8.859], [8.973, 9.819, 10.685], [3.342, 5.75, 3.424], [9.724, 8.742, 5.818], [4.465, 3.16, 9.577], [8.012, 1.712, 7.806], [7.07, 5.45, 1.466], [9.08, 6.647, 0.383], [10.088, 1.707, 10.054], [1.15, 8.108, 3.812], [7.529, 9.722, 8.013], [7.361, 4.102, 9.866], [9.058, 3.521, 4.232], [9.34, 6.214, 3.784], [3.818, 10.342, 3.57], [6.174, 10.427, 2.018], [4.12, 5.386, 0.89], [1.832, 5.809, 9.721], [0.782, 8.585, 1.089], [3.491, 8.216, 1.154], [0.119, 2.195, 6.374], [1.667, 3.133, 0.236], [3.924, 7.788, 5.574], [10.543, 10.743, 7.91], [8.742, 0.415, 5.004], [9.932, 3.71, 1.333], [5.888, 8.021, 10.706], [9.522, 5.855, 6.671], [4.308, 6.546, 8.633], [9.752, 0.785, 2.314], [1.627, 4.04, 7.541], [7.451, 6.482, 8.576], [5.295, 1.623, 7.215], [1.568, 0.321, 1.467], [2.07, 8.775, 9.295], [1.034, 5.213, 4.87], [10.291, 7.756, 8.576]]}}, "structure_relaxed_by_dft": {"cubic_cell_side_angstrom": 10.837, "positions_angstrom": {"In": [[0.353, 2.342, 8.454], [2.774, 4.071, 1.828], [6.311, 2.524, 8.811], [5.879, 9.781, 9.534], [8.809, 0.265, 9.05], [2.668, 1.19, 3.21], [2.145, 7.133, 2.208], [0.09, 9.873, 2.615], [7.949, 5.01, 5.135], [2.48, 9.785, 0.107], [5.363, 5.571, 2.604], [0.153, 4.929, 10.825], [5.732, 5.893, 7.26], [0.39, 5.782, 7.908], [1.66, 3.297, 5.544], [3.203, 4.582, 8.771], [8.358, 7.83, 7.313], [10.707, 6.978, 5.156], [0.165, 1.884, 1.022], [10.542, 0.355, 5.811], [10.413, 8.193, 10.406], [3.39, 0.629, 7.438], [10.598, 4.413, 3.275], [7.019, 0.455, 6.405], [8.291, 7.093, 2.197], [5.187, 3.123, 5.588], [3.171, 8.146, 7.727], [7.886, 3.585, 0.871], [2.572, 9.281, 4.823], [8.098, 10.786, 1.311]], "Mg": [[7.305, 6.312, 10.403], [0.55, 9.067, 7.693], [5.622, 0.033, 3.835], [8.34, 9.393, 4.52], [8.119, 1.895, 3.733], [5.5, 1.165, 1.05], [8.379, 4.621, 8.174], [5.695, 7.959, 4.849], [5.347, 8.735, 1.652], [2.904, 6.048, 5.314], [4.256, 6.901, 10.595], [3.169, 1.914, 10.504]], "O": [[6.492, 9.672, 5.082], [6.821, 0.749, 10.238], [4.487, 9.7, 8.03], [6.326, 1.63, 4.663], [1.486, 7.18, 6.717], [2.094, 9.948, 6.694], [3.908, 2.221, 1.758], [3.272, 1.993, 5.277], [4.042, 4.786, 6.481], [6.176, 7.526, 2.967], [4.216, 0.089, 10.693], [6.074, 4.533, 4.224], [7.215, 1.975, 1.876], [6.827, 4.1, 6.925], [10.137, 4.308, 8.995], [1.027, 5.464, 1.834], [6.959, 6.898, 5.85], [1.06, 10.818, 4.23], [8.915, 9.034, 2.683], [1.428, 2.948, 3.213], [2.161, 1.345, 8.9], [9.021, 9.719, 10.634], [3.376, 5.768, 3.383], [9.688, 8.702, 5.796], [4.424, 3.123, 9.535], [7.994, 1.73, 7.785], [7.134, 5.475, 1.421], [9.28, 6.586, 0.319], [10.011, 1.685, 10.064], [1.173, 8.08, 3.817], [7.457, 9.688, 7.983], [7.326, 4.09, 9.82], [9.027, 3.495, 4.228], [9.32, 6.184, 3.738], [3.816, 10.27, 3.527], [6.199, 10.402, 2.032], [4.178, 5.311, 0.847], [1.677, 5.868, 9.678], [0.836, 8.57, 1.143], [3.544, 8.184, 1.091], [0.117, 2.26, 6.366], [1.646, 3.198, 0.179], [3.906, 7.762, 5.619], [10.455, 10.748, 7.825], [8.698, 0.411, 4.947], [9.884, 3.712, 1.358], [6.009, 7.981, 10.72], [9.452, 5.773, 6.596], [4.241, 6.523, 8.661], [9.731, 0.801, 2.302], [1.628, 4.009, 7.569], [7.377, 6.422, 8.506], [5.252, 1.54, 7.215], [1.591, 0.354, 1.44], [1.75, 8.804, 9.288], [1.062, 5.196, 4.866], [10.163, 7.688, 8.451]]}}, "run_times": ["melt and quench on the learned potential PET-MAD-S 1.6, 6 runs (97 to 99 atoms): 2,292 to 5,435 s each on 16 vCPUs (AMD EPYC, Intel Xeon).", "r²SCAN+rVV10 relaxation in VASP, 6 runs (97 to 99 atoms): 321 to 1,593 s each on 16 vCPUs (AMD EPYC, Intel Xeon).", "r²SCAN response to a field in VASP, 4 runs (97 to 99 atoms): 2,044 to 3,210 s each on 16 vCPUs (AMD EPYC, Intel Xeon).", "r²SCAN+rVV10 force constants in VASP, 4 runs (97 to 99 atoms): 679 to 1,370 s each on 16 vCPUs (AMD EPYC, Intel Xeon).", "r²SCAN+rVV10 elastic constants in VASP, 6 runs (97 to 99 atoms): 1,064 to 1,683 s each on 16 vCPUs (AMD EPYC, Intel Xeon).", "HSE06 levels in VASP, 4 runs (97 to 99 atoms): 185 to 347 s each on 16 vCPUs (AMD EPYC, Intel Xeon).", "r²SCAN optical spectrum in VASP, 4 runs (97 to 99 atoms): 965 to 1,731 s each on 16 vCPUs (AMD EPYC, Intel Xeon)."]}